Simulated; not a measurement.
{"formula": "Ti6ZnAl3", "space_group": "P2_1/m", "property": "orbital make-up of the electronic states", "method": {"name": "r²SCAN, with Löwdin's projections of the states", "program": "our DFT code", "known_error": "In our tests on 61 crystals, our DFT code and VASP agreed within 0.05 eV on a centre and 1 point on a share nine times in ten, but another choice of orbitals often changes a share by 10 to 60% of itself, and typically moves a centre by 0.1 eV, or by 0.3 for an early metal's d and 0.7 for a metal's p."}, "notes": ["Our DFT code projects the states on free atoms' orbitals, made orthogonal by Löwdin's method, and our own script averages over energy, so counts and shares are approximate.", "A shell's centre is the mean energy of the middle 80% of its filled states, over all its element's atoms, and its marks are the means around their 10% and 90% points. Its count includes its share of the bonds, so a formally empty shell has one too.", "In our tests against measurement (in arXiv:1505.05245 and arXiv:2007.11150), r²SCAN put the d states of Zn and Cd 1.6 to 3.2 eV too high.", "Energies are from the Fermi level, and states are counted down to −17 eV. A shell may have gaps between its marks, so its centre is a mean and needn't be a level. Weight in a distant band can pull a mark far out, and the centre too.", "Densities of states are of both spins, and are converged to about 5%, except beside narrow peaks and in dips. Those at the Fermi level are averaged over about 0.1 eV, so beside a steep edge they take in its tail.", "The rest of the states lies in shells that aren't named, such as most elements' outer s, or in no orbital, as between the atoms. Most metals' empty p shells aren't projected on, so their neighbours' counts and shares take in part of that weight.", "The remaining notes are on the crystal's structure and ground state.", "r²SCAN can give a metal moments that are too large, or that the real one lacks, and can choose the wrong order."], "values": {"filled_shells": {"Ti 3d": {"electrons_per_atom": 3.0, "centre_eV": -1.36, "lower_mark_eV": -3.5, "upper_mark_eV": -0.4}, "Zn 3d": {"electrons_per_atom": 9.9, "centre_eV": -7.35, "lower_mark_eV": -7.6, "upper_mark_eV": -7.1}, "Al 3p": {"electrons_per_atom": 2.6, "centre_eV": -2.78, "lower_mark_eV": -5.9, "upper_mark_eV": -0.8}}, "states_at_the_fermi_level_per_eV_per_atom": 0.42, "mean_states_per_eV_per_atom_in_ranges_from_the_fermi_level": {"−1.5 to 0 eV": 0.9, "−0.3 to 0 eV": 0.54, "0 to 0.3 eV": 0.59, "0 to 1.5 eV": 0.93}, "shares_at_the_fermi_level_percent": {"Ti 3d": 82, "Al 3p": 10, "the rest": 8}, "states_at_the_fermi_level_per_eV_per_atom_of_its_element": {"Ti 3d": 0.57, "Zn 3d": 0.009, "Al 3p": 0.14}}, "structure": {"cell": {"a": 7.668, "b": 4.593, "c": 9.875, "beta": 110.49}, "sites": [["Ti", "2e", 0.0008, 0.25, 0.1676], ["Ti", "2e", 0.0049, 0.25, 0.6548], ["Ti", "2e", 0.2061, 0.25, 0.9628], ["Ti", "2e", 0.4076, 0.25, 0.769], ["Ti", "2e", 0.6071, 0.25, 0.566], ["Ti", "2e", 0.7935, 0.25, 0.3615], ["Zn", "2e", 0.5973, 0.25, 0.0648], ["Al", "2e", 0.2026, 0.25, 0.4675], ["Al", "2e", 0.3941, 0.25, 0.2658], ["Al", "2e", 0.806, 0.25, 0.8636]], "relaxed_in": "r²SCAN", "starting_structure": "a calculated one from the Alexandria database"}, "ground_state": {"method": "r²SCAN", "program": "our DFT code", "energy_above_hull_meV_per_atom": 28, "magnetic_order": "antiferromagnetic"}, "notes_on_the_results": {"notes": ["Within 1.5 eV of the Fermi level the density of states, per eV and atom and averaged over about 0.1 eV, is highest (1.30) at −0.60 eV. It stays above half of that from −2.28 to −0.23 eV, which reaches beyond those 1.5 eV. Within 1.5 eV of the Fermi level it is lowest (0.42) at the Fermi level."]}, "run_times": {"this_property": ["Our DFT code, r²SCAN single point with density of states (40 atoms, 96 k-points, 490-point k-mesh for the density of states, spin-polarised): 6.4 min on 16 vCPUs (AMD EPYC)."]}}